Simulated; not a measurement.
{"formula": "Sr2Ag", "space_group": "C2/m", "property": "orbital make-up of the electronic states", "method": {"name": "r²SCAN, with Löwdin's projections of the states", "program": "our DFT code", "known_error": "In our tests on 61 crystals, our DFT code and VASP agreed within 0.05 eV on a centre and 1 point on a share nine times in ten, but another choice of orbitals often changes a share by 10 to 60% of itself, and typically moves a centre by 0.1 eV, or by 0.3 for an early metal's d and 0.7 for a metal's p."}, "notes": ["Our DFT code projects the states on free atoms' orbitals, made orthogonal by Löwdin's method, and our own script averages over energy, so counts and shares are approximate.", "A shell's centre is the mean energy of the middle 80% of its filled states, over all its element's atoms, and its marks are the means around their 10% and 90% points. Its count includes its share of the bonds, so a formally empty shell has one too.", "Energies are from the Fermi level, and states are counted down to −12 eV. A shell may have gaps between its marks, so its centre is a mean and needn't be a level. Weight in a distant band can pull a mark far out, and the centre too.", "Densities of states are of both spins, and are converged to about 5%, except beside narrow peaks and in dips. Those at the Fermi level are averaged over about 0.1 eV, so beside a steep edge they take in its tail.", "The rest of the states lies in shells that aren't named, such as most elements' outer s, or in no orbital, as between the atoms. Most metals' empty p shells aren't projected on, so their neighbours' counts and shares take in part of that weight.", "The empty d shell of Sr is projected on for the shares, and not for the counts.", "The d shell of Sr is wide enough to take in part of the neighbours' states, so its weight at the Fermi level can be too high."], "caution": "The crystal's structure or ground state is in some doubt; see the notes after the results.", "structure": {"cell": {"a": 14.457, "b": 4.364, "c": 9.555, "beta": 127.37}, "sites": [["Sr", "4i", 0.0801, 0, 0.38], ["Sr", "4i", 0.3243, 0, 0.9147], ["Ag", "4i", 0.3879, 0, 0.326]], "relaxed_in": "r²SCAN", "starting_structure": "a calculated one from the Alexandria database"}, "values": {"filled_shells": {"Ag 4d": {"electrons_per_atom": 9.9, "centre_eV": -5.06, "lower_mark_eV": -5.5, "upper_mark_eV": -4.7}}, "states_at_the_fermi_level_per_eV_per_atom": 0.77, "mean_states_per_eV_per_atom_in_ranges_from_the_fermi_level": {"−1.5 to 0 eV": 0.52, "−0.3 to 0 eV": 0.61, "0 to 0.3 eV": 0.91, "0 to 1.5 eV": 1.09}, "shares_at_the_fermi_level_percent": {"Sr 4d": 66, "Ag 4d": 1, "the rest": 32}, "states_at_the_fermi_level_per_eV_per_atom_of_its_element": {"Sr 4d": 0.77, "Ag 4d": 0.025}}, "ground_state": {"method": "r²SCAN", "program": "our DFT code", "energy_above_hull_meV_per_atom": 7, "magnetic_order": "none"}, "notes_on_the_results": {"notes": ["Within 1.5 eV of the Fermi level the density of states, per eV and atom and averaged over about 0.1 eV, is highest (1.40) at +0.65 eV. Within 1.5 eV of the Fermi level it is lowest (0.38) at −1.05 eV.", "The remaining notes are on the crystal's structure and ground state.", "Learned potentials relaxed some other structures of this formula and put them higher, and DFT didn't calculate them, so one may still be lower."]}, "run_times": {"this_property": ["Our DFT code, r²SCAN single point with density of states, 2 runs (6 atoms, 9×9×9 k-mesh, 17×17×17 k-mesh for the density of states): 70 s to 1.7 min each on 16 vCPUs (AMD EPYC).", "Of these, the runs added for the analysis of the shells (methods run: r²SCAN) used 27 vCPU-minutes.", "Of these, the runs added for the analysis of the Fermi level (methods run: r²SCAN) used 19 vCPU-minutes.", "A calculation may also rest on runs that weren't added for it."]}}